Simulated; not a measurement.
{"formula": "Pd2PtIn", "space_group": "Pmmn", "property": "optical response and colour of a metal", "method": {"name": "r²SCAN", "program": "dft", "known_error": "In our tests on 21 metals, its reflectance near 633 nm missed the measured one by 4 percentage points in the median, but by 19 to 28 in copper, TiN and AuAl₂, and in an earlier test by 38 in VN."}, "notes": ["The spectrum is that of independent particles, without local fields or spin–orbit coupling. The free electrons' damping isn't calculated, but taken as 0.1 eV. The transitions between bands are smeared by 0.1 eV, and their lifetimes, which would smooth peaks and dips, are left out.", "A reflectance is a flat surface's at normal incidence, and the colour is that of its mirror reflection in daylight. They and ε are means over polarisations. The film is free-standing and has that mean ε, and the sunlight is AM1.5G. The sphere is far smaller than the wavelength, and a value for a range is a mean over photon energy.", "The lowest plasmon is taken as the first energy at which ε₁ rises through zero with an ε₂ under 2, or under 5 if that zero is sharp."], "caution": "The crystal's structure or ground state is in some doubt; see the notes after the results.", "values": {"unscreened_plasma_energy_of_free_electrons_eV": 4.91, "least_unscreened_plasma_energy_over_polarisations_eV": 4.67, "polarisation_of_plasmon_and_onset": "along a", "lowest_plasmon_eV": null, "interband_onset_eV": null, "reflectance_percent": {"450 nm": 53, "550 nm": 59, "633 nm": 62, "650 nm": 63}, "permittivity_at_633_nm": {"ε1": -7.8, "ε2": 18}, "interband_ε2": {"0.5 eV": 77, "0.75 eV": 43, "1 eV": 33, "1.25 eV": 30, "1.5 eV": 29, "2 eV": 18, "3 eV": 10, "5 eV": 5.7}, "plasmonic_quality_−ε1/ε2_at_633_nm": 0.42, "colour_CIELAB": {"L*": 81, "a*": 0, "b*": 5, "C*": 5}, "sunlight_absorbed_by_an_opaque_piece_percent": 36, "daylight_through_a_10_nm_film_percent": 26, "width_of_hyperbolic_range_eV": 0.0, "absorption_of_a_small_sphere_in_water_um2_per_um3": {"400 to 700 nm": 20, "700 to 1350 nm": 4.7}, "mean_interband_ε2_from_800_to_2500_nm": 39}, "structure": {"origin_choice": 2, "cell": {"a": 4.625, "b": 5.793, "c": 4.807}, "sites": [["Pd", "4e", 0.25, 0.5017, 0.175], ["Pt", "2a", 0.25, 0.25, 0.6841], ["In", "2b", 0.25, 0.75, 0.6734]], "relaxed_in": "r²SCAN", "starting_structure": "a calculated one from the Alexandria database"}, "ground_state": {"method": "r²SCAN", "program": "dft", "energy_above_hull_meV_per_atom": 28, "magnetic_order": "none"}, "notes_on_the_results": {"notes": ["The free electrons' plasma energy is 4.91 eV (5.3 along a, 4.7 along b and 4.7 along c). The plasmon is given for light polarised along a, where the crystal conducts best. That polarisation's ε₁ first rises through zero at 5.42 eV, but with an ε₂ of 4.9 that is too damped to count as a plasmon. With such a loss a zero counts only if its width is under a fifth of its energy, and this one's width is more than that energy. That polarisation has no plasmon up to 24 eV.", "For light polarised along a, the ε₂ of the transitions between bands is already over 1 at 0.3 eV, the lowest energy that is looked at, so no onset is given.", "At 633 nm, depending on the polarisation, it reflects 61% along a, 66% along b and 59% along c, a contrast of 7 points.", "The absorption of a small sphere of it in water has no strong, clear peak between 0.5 and 5 eV, but rises to 71 μm² per μm³ by 5 eV. The sphere's plasmon needs ε₁ near −3.5 and a small ε₂.", "From 4.97 eV to 6.32 eV, ε₁ is negative for one polarisation and positive for another, and that is the widest of several such stretches. But to count as hyperbolic it has to be larger in size than ε₂ in both, and no such range is 0.05 eV wide. Within that stretch it comes nearest at 5.20 eV, where ε is −0.33 + 5.3i along a, 0.61 + 5.5i along b and −0.46 + 5.7i along c.", "The remaining notes are on the crystal's structure and ground state.", "Another structure of this formula, one from Alexandria in space group P4/mmm, lies 13 meV per atom below the crystal."]}, "run_times": {"this_property": ["r²SCAN single point with independent-particle optics (8 atoms, 480 k-points, 240-point k-mesh for the optics, 139 bands, k·p interpolation between the k-points): 2.4 min on 4 vCPUs (AMD EPYC)."]}}